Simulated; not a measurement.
{"formula": "Mg17Al11Sn", "space_group": "Cm", "property": "Bader charges", "method": {"name": "r²SCAN, with Bader's analysis of the density", "program": "our DFT code", "known_error": "In our tests on over 100 crystals, our DFT code's and VASP's mean charges of an element differed by 0.01 e in the median, and by about 0.3 e at most, in perchlorates, where our DFT code's match a calculation with all the electrons."}, "notes": ["Sites are numbered by element in the order of the structure's list, and are given only where an element's atoms differ by 0.05 e or more.", "A Bader charge is not an oxidation state: in a salt it's usually smaller, and in an alloy it also counts how the atoms share the space.", "Our own script averages the atoms' charges, and gives any maximum of the density on a bond between two like atoms of a non-metal or metalloid to those atoms.", "Electrons between the atoms, as in an electride, count as an atom's unless the density has a maximum there.", "The values leave out spin–orbit coupling."], "structure": {"cell": {"a": 10.534, "b": 14.852, "c": 9.106, "beta": 125.26}, "sites": [["Mg", "2a", 0, 0, 0], ["Mg", "2a", 0.0102, 0, 0.3486], ["Mg", "2a", 0.3116, 0, 0.0592], ["Mg", "2a", 0.3479, 0, 0.6854], ["Mg", "2a", 0.6077, 0, 0.6324], ["Mg", "4b", 0.0202, 0.3021, 0.6637], ["Mg", "4b", 0.0438, 0.3528, 0.3485], ["Mg", "4b", 0.2029, 0.1998, 0.0303], ["Mg", "4b", 0.3371, 0.325, 0.3515], ["Mg", "4b", 0.3475, 0.3416, 0.742], ["Mg", "4b", 0.4443, 0.1603, 0.9427], ["Al", "2a", 0.8291, 0, 0.546], ["Al", "4b", 0.0036, 0.1829, 0.162], ["Al", "4b", 0.1002, 0.0935, 0.713], ["Al", "4b", 0.1902, 0.1827, 0.5316], ["Al", "4b", 0.2338, 0.4059, 0.9761], ["Al", "4b", 0.2811, 0.0907, 0.3446], ["Sn", "2a", 0.6336, 0, 0.1696]], "relaxed_in": "r²SCAN", "starting_structure": "a calculated one from the Materials Project"}, "values": {"mean_charges_e": {"Mg": 1.35, "Al": -1.87, "Sn": -2.44}, "charges_of_unlike_sites_e": {"Mg1": 1.36, "Mg2": 1.48, "Mg3": 1.36, "Mg4": 1.33, "Mg5": 1.35, "Mg6": 1.35, "Mg7": 1.33, "Mg8": 1.34, "Mg9": 1.32, "Mg10": 1.35, "Mg11": 1.35, "Al1": -1.56, "Al2": -1.87, "Al3": -1.89, "Al4": -1.99, "Al5": -1.75, "Al6": -1.98}, "mean_basin_volumes_Å3": {"Mg": 8.5, "Al": 35.7, "Sn": 43.8}}, "ground_state": {"method": "r²SCAN", "program": "our DFT code", "energy_above_hull_meV_per_atom": 28, "magnetic_order": "none"}, "run_times": {"this_property": ["Our DFT code, r²SCAN single point with Bader charges (29 atoms, 180 k-points): 62 s on 16 vCPUs (AMD EPYC)."]}}